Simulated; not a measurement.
{"formula": "Ca2LuNbO6", "space_group": "P2_1/c", "property": "elastic stiffness", "method": {"name": "r²SCAN, from the stresses under strains of about 1% with the atoms relaxed, at 0 K", "program": "dft", "known_error": "In our tests of r²SCAN on semiconductors and insulators without moments, the bulk modulus was typically 6% from the measured one (167 crystals), and the shear modulus 4%, mostly too high (57)."}, "notes": ["The constants are the independent ones, in Voigt's notation, with x along a and y in the plane of a and b.", "The first three moduli are a polycrystal's, as Hill's means of Reuss's and Voigt's bounds, and they give the sound speeds and the Debye temperature. The hydrostatic bulk modulus is a single crystal's, in the limit of zero pressure. The minimum conductivity is Cahill's estimate of what vibrations alone would carry in the same solid fully disordered, at high temperature, and isn't the crystal's.", "An elastically stable crystal can still have unstable vibrations.", "The remaining notes are on the crystal's structure and ground state.", "In a wide-gap oxide of Ti, V, Nb, Ta, Mo or W, the gap in r²SCAN is typically 0 to 15% below the measured edge of absorption, by our tests."], "caution": "The crystal's structure or ground state is in some doubt; see the notes after the results.", "values": {"bulk_modulus_GPa": 157, "shear_modulus_GPa": 88.4, "young_modulus_GPa": 223, "poisson_ratio": 0.26, "elastically_stable": true, "elastic_constants_GPa": {"C11": 258, "C12": 118, "C13": 86.5, "C22": 297, "C23": 86.0, "C33": 283, "C44": 91.3, "C55": 78.4, "C66": 94.9, "C15": 0.5, "C25": 10.3, "C35": -14.5, "C46": 5.9}, "density_g_per_cm3": 5.77, "hydrostatic_bulk_modulus_GPa": 157, "bulk_modulus_bounds_GPa": [157, 158], "shear_modulus_bounds_GPa": [87.4, 89.4], "universal_anisotropy_index": 0.12, "bulk_over_shear_modulus": 1.78, "young_moduli_along_x_y_z_GPa": [200, 232, 242], "linear_compressibilities_along_x_y_z_per_TPa": [2.29, 1.78, 2.3], "longitudinal_sound_speed_km_per_s": 6.91, "transverse_sound_speed_km_per_s": 3.91, "mean_sound_speed_km_per_s": 4.35, "debye_temperature_K": 554, "minimum_lattice_thermal_conductivity_W_per_m_K": 1.5}, "structure": {"cell": {"a": 5.552, "b": 5.766, "c": 9.719, "beta": 124.76}, "sites": [["Ca", "4e", 0.2623, 0.054, 0.7477], ["Lu", "2a", 0, 0, 0], ["Nb", "2d", 0.5, 0, 0.5], ["O", "4e", 0.1546, 0.0432, 0.2634], ["O", "4e", 0.2637, 0.6876, 0.0538], ["O", "4e", 0.3785, 0.213, 0.0617]], "relaxed_in": "r²SCAN", "starting_structure": "a calculated one from the Open Quantum Materials Database"}, "ground_state": {"method": "r²SCAN", "program": "dft", "energy_above_hull_meV_per_atom": 0, "magnetic_order": "none"}, "notes_on_the_results": {"notes": ["The remaining notes are on the crystal's structure and ground state.", "Learned potentials relaxed some other structures of this formula and put them higher, and DFT didn't calculate them, so one may still be lower."]}, "run_times": {"this_property": ["r²SCAN relaxation in a fixed cell for the elastic constants, 9 runs (20 atoms, 72 k-points): from 11 s (1 step) to 24 s (4 steps) on 16 vCPUs (AMD EPYC), summing to 2.7 min."]}}